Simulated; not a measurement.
{"formula": "MoFe14Ge", "space_group": "Cmmm", "property": "orbital make-up of the electronic states", "method": {"name": "r²SCAN, with Löwdin's projections of the states", "program": "our DFT code", "known_error": "In our tests on 61 crystals, our DFT code and VASP agreed within 0.05 eV on a centre and 1 point on a share nine times in ten, but another choice of orbitals often changes a share by 10 to 60% of itself, and typically moves a centre by 0.1 eV, or by 0.3 for an early metal's d and 0.7 for a metal's p."}, "notes": ["Our DFT code projects the states on free atoms' orbitals, made orthogonal by Löwdin's method, and our own script averages over energy, so counts and shares are approximate.", "A shell's centre is the mean energy of the middle 80% of its filled states, over all its element's atoms, and its marks are the means around their 10% and 90% points. Its count includes its share of the bonds, so a formally empty shell has one too.", "Energies are from the Fermi level, and states are counted down to −12 eV, or −17 for Mo 4d, Ge 4s and Ge 4p. A shell may have gaps between its marks, so its centre is a mean and needn't be a level. Weight in a distant band can pull a mark far out, and the centre too.", "Densities of states are of both spins, and are converged to about 5%, except beside narrow peaks and in dips. Those at the Fermi level are averaged over about 0.1 eV, so beside a steep edge they take in its tail.", "The rest of the states lies in shells that aren't named, such as most elements' outer s, or in no orbital, as between the atoms. Most metals' empty p shells aren't projected on, so their neighbours' counts and shares take in part of that weight.", "The remaining notes are on the crystal's structure and ground state.", "r²SCAN puts the magnetic metals Cr, Fe and Co too low in energy beside many of their compounds, so one that has been made can seem unstable, most of all where that element is among its competing phases.", "r²SCAN can give a metal moments that are too large, or that the real one lacks, and can choose the wrong order."], "values": {"filled_shells": {"Mo 4d": {"electrons_per_atom": 5.4, "centre_eV": -3.24, "lower_mark_eV": -5.4, "upper_mark_eV": -0.7}, "Fe 3d": {"electrons_per_atom": 6.8, "centre_eV": -2.48, "lower_mark_eV": -4.5, "upper_mark_eV": -0.8}, "Ge 4s": {"electrons_per_atom": 1.4, "centre_eV": -10.14, "lower_mark_eV": -11.2, "upper_mark_eV": -4.4}, "Ge 4p": {"electrons_per_atom": 3.4, "centre_eV": -4.6, "lower_mark_eV": -6.8, "upper_mark_eV": -1.4}}, "states_at_the_fermi_level_per_eV_per_atom": 0.62, "mean_states_per_eV_per_atom_in_ranges_from_the_fermi_level": {"−1.5 to 0 eV": 1.19, "−0.3 to 0 eV": 0.61, "0 to 0.3 eV": 0.56, "0 to 1.5 eV": 0.6}, "shares_at_the_fermi_level_percent": {"Fe 3d": 76, "Mo 4d": 10, "Ge 4p": 1, "Ge 4s": 1, "the rest": 12}, "states_at_the_fermi_level_per_eV_per_atom_of_its_element": {"Mo 4d": 1.0, "Fe 3d": 0.54, "Ge 4s": 0.064, "Ge 4p": 0.15}}, "structure": {"cell": {"a": 5.796, "b": 8.159, "c": 8.155}, "sites": [["Mo", "2a", 0, 0, 0], ["Fe", "2c", 0.5, 0, 0.5], ["Fe", "2d", 0, 0, 0.5], ["Fe", "4e", 0.25, 0.25, 0], ["Fe", "4f", 0.25, 0.25, 0.5], ["Fe", "8n", 0, 0.2519, 0.2505], ["Fe", "8o", 0.2485, 0, 0.2576], ["Ge", "2b", 0.5, 0, 0]], "relaxed_in": "r²SCAN", "starting_structure": "a calculated one from the Alexandria database"}, "ground_state": {"method": "r²SCAN", "program": "our DFT code", "energy_above_hull_meV_per_atom": 59, "magnetic_order": "ferrimagnetic"}, "notes_on_the_results": {"notes": ["Within 1.5 eV of the Fermi level the density of states, per eV and atom and averaged over about 0.1 eV, is highest (1.68) at −1.20 eV. Within 1.5 eV of the Fermi level it is lowest (0.48) at +0.95 eV."]}, "run_times": {"this_property": ["Our DFT code, r²SCAN single point with density of states (16 atoms, 320 k-points, 1,568-point k-mesh for the density of states, spin-polarised): 4.1 min on 16 vCPUs (Intel Xeon)."]}}